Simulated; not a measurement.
{"material": "amorphous La₀.₉Sr₀.₁O₁.₄₅ on GaN", "family": "amorphous insulators on GaN and silicon carbide", "design": {"channel": "GaN", "host": "La", "guest": "Sr", "share": 0.1, "nitrogen": 0}, "what": "one cell of amorphous La₀.₉Sr₀.₁O₁.₄₅", "formula": "La34Sr4O55", "method": "Quenched from the melt with the learned potential PET-MAD, which also gave the vibrations, and relaxed with its cell in r²SCAN (our DFT code). The gap with vibrations is from one snapshot, so its difference from the gap at rest is noisy. A gap is at Γ. It passes over one filled level for every 20 anions, and up to as many empty ones that are spread over fewer than ten atoms. The optical permittivity is from r²SCAN in VASP.", "check_against_measurements": {"summary": "Barriers for holes were compared with 18 photoemission values from three groups, mostly of simple oxides on GaN. A change of insulator within one group's values was 0.63 eV off, against 1.03 eV for predicting no change, but among the metal oxides alone it was hardly better than predicting no change. Barriers for electrons failed the same check (1.6 eV off, no better than no change), and oxynitrides, the interface's own dipole and the other properties are unchecked.", "properties": {"barrier for holes": {"bar": "missed, with an error in a change of 0.63 eV, where 0.5 was allowed and predicting no change gives 1.03", "least_change_taken_as_resolved": "0.65 eV"}}, "failed": {"barrier for electrons": "an error in a change of 1.63 eV, against a bar of 0.50 and 1.60 for predicting no change"}}, "known_limit": "Against 12 measured cases on GaN and SiC, ten of this method's conduction edges were within about 0.8 eV, as often high as low. MgO's was about 3 eV too low, and that of an oxide of Al and Ti 1.5 eV too high. So a change in the barrier for electrons between insulators was no better than predicting none.", "caveats": ["By our own rule, a cell is partly crystallised if its cations' strongest Bragg peak is over half a perfect crystal's. Glassy ones have 0.15 to 0.4 of it, and some lie between.", "The hybrid's gaps of these glasses can miss those of real films by about 2 eV either way. Silica's is 9.9 eV against a measured 8.9 (Afanas'ev and Stesmans, 2000), and MgO's barriers on GaN are 2.3 eV for holes and 0.1 for electrons, against a measured 1.2 and 2.8 (Supardan and colleagues, 2019)."], "quench_ps": 13.8, "partly_crystallised": false, "density_g_cm3": 5.458, "optical_permittivity_zz": 3.728, "gap_ev": {"r2scan": 3.086, "hse06": 4.045, "dielectric_dependent_pbe0": 4.926, "dielectric_dependent_pbe0_with_vibrations": 4.679}, "cations": {"La": {"anions_around": 5.765, "median_bond_angstrom": 2.433}, "Sr": {"anions_around": 5.25, "median_bond_angstrom": 2.541}}, "largest_force_left_ev_angstrom": 0.029, "structure_from_learned_potential": {"lattice_angstrom": [[12.151, 0.0, 0.0], [0.0, 12.151, 0.0], [0.0, 0.0, 12.151]], "sites_fractional": [["O", 0.1592, 0.0706, 0.6993], ["La", 0.5888, 0.5779, 0.7061], ["O", 0.4336, 0.197, 0.9264], ["La", 0.5909, 0.1073, 0.6578], ["O", 0.1333, 0.2786, 0.1238], ["O", 0.8375, 0.4651, 0.0911], ["O", 0.6296, 0.9995, 0.5057], ["La", 0.0408, 0.8671, 0.2906], ["La", 0.3894, 0.5979, 0.4199], ["La", 0.7024, 0.5895, 0.0278], ["O", 0.592, 0.4233, 0.0499], ["O", 0.7214, 0.7753, 0.4014], ["Sr", 0.4092, 0.3243, 0.5943], ["La", 0.6602, 0.3828, 0.4295], ["O", 0.6571, 0.5144, 0.2832], ["O", 0.6684, 0.1904, 0.0022], ["O", 0.173, 0.8816, 0.4272], ["La", 0.9989, 0.3941, 0.0133], ["O", 0.2876, 0.6509, 0.9241], ["La", 0.6248, 0.8612, 0.8176], ["La", 0.2848, 0.0053, 0.567], ["O", 0.6385, 0.0119, 0.2137], ["O", 0.2224, 0.364, 0.6602], ["O", 0.1966, 0.6144, 0.677], ["O", 0.8308, 0.3131, 0.3414], ["La", 0.1051, 0.2425, 0.7576], ["O", 0.7363, 0.0035, 0.7459], ["O", 0.4562, 0.78, 0.36], ["La", 0.5517, 0.1074, 0.366], ["O", 0.9473, 0.0135, 0.9211], ["La", 0.869, 0.6788, 0.7641], ["La", 0.2765, 0.5005, 0.8022], ["La", 0.0531, 0.1006, 0.0794], ["O", 0.1893, 0.7587, 0.2096], ["O", 0.192, 0.1426, 0.9317], ["O", 0.4944, 0.956, 0.9295], ["Sr", 0.2366, 0.2148, 0.2941], ["La", 0.1004, 0.7351, 0.5438], ["O", 0.5049, 0.7136, 0.8375], ["La", 0.5737, 0.3283, 0.8867], ["O", 0.4352, 0.9137, 0.1498], ["O", 0.6954, 0.2519, 0.7577], ["La", 0.0714, 0.9192, 0.7896], ["O", 0.4593, 0.4325, 0.7628], ["O", 0.936, 0.2949, 0.8386], ["La", 0.7528, 0.3047, 0.1534], ["O", 0.4625, 0.4257, 0.4235], ["O", 0.953, 0.5413, 0.6572], ["O", 0.7935, 0.7405, 0.1648], ["La", 0.1379, 0.7273, 0.0185], ["O", 0.1614, 0.3827, 0.8919], ["O", 0.4467, 0.6562, 0.5964], ["O", 0.2409, 0.8774, 0.8874], ["O", 0.0796, 0.5592, 0.083], ["La", 0.9775, 0.234, 0.4023], ["O", 0.3254, 0.5196, 0.2412], ["La", 0.144, 0.5474, 0.2623], ["O", 0.0694, 0.0842, 0.2818], ["O", 0.4377, 0.9124, 0.674], ["O", 0.5607, 0.7042, 0.0958], ["O", 0.9903, 0.6971, 0.3685], ["La", 0.2836, 0.2887, 0.0135], ["Sr", 0.5544, 0.8139, 0.5286], ["O", 0.9845, 0.2976, 0.5871], ["La", 0.8329, 0.3898, 0.6953], ["O", 0.3569, 0.0622, 0.3868], ["La", 0.335, 0.7533, 0.7359], ["La", 0.8669, 0.8588, 0.0201], ["O", 0.1087, 0.3641, 0.3783], ["La", 0.8096, 0.6348, 0.3232], ["O", 0.7536, 0.7549, 0.9138], ["La", 0.519, 0.0873, 0.0788], ["La", 0.6149, 0.8247, 0.2356], ["O", 0.0295, 0.8954, 0.1086], ["O", 0.5757, 0.229, 0.5156], ["La", 0.3187, 0.8853, 0.2919], ["O", 0.9046, 0.2175, 0.0631], ["O", 0.9592, 0.8186, 0.656], ["O", 0.7373, 0.5182, 0.8302], ["O", 0.9882, 0.7661, 0.9002], ["O", 0.7025, 0.4808, 0.5848], ["La", 0.4194, 0.7784, 0.0059], ["O", 0.3944, 0.1396, 0.6694], ["O", 0.3877, 0.2347, 0.167], ["O", 0.7007, 0.7519, 0.6724], ["La", 0.1016, 0.4615, 0.5569], ["La", 0.8146, 0.1477, 0.8826], ["La", 0.4854, 0.4158, 0.2133], ["O", 0.6006, 0.2657, 0.2685], ["Sr", 0.7969, 0.8967, 0.5684], ["O", 0.2021, 0.5928, 0.4426], ["O", 0.2005, 0.8537, 0.651], ["La", 0.3418, 0.0477, 0.8374]]}, "structure_after_r2scan": {"lattice_angstrom": [[12.154, -0.095, 0.38], [-0.095, 12.133, -0.547], [0.38, -0.547, 12.319]], "sites_fractional": [["O", 0.1855, 0.0675, 0.7079], ["La", 0.5901, 0.5713, 0.714], ["O", 0.4366, 0.1934, 0.9455], ["La", 0.6188, 0.0962, 0.6523], ["O", 0.1187, 0.3252, 0.1263], ["O", 0.8168, 0.4869, 0.0806], ["O", 0.6433, 0.9821, 0.4804], ["La", 0.073, 0.9078, 0.2691], ["La", 0.3512, 0.5702, 0.4666], ["La", 0.6731, 0.5927, 0.0125], ["O", 0.5403, 0.449, 0.0474], ["O", 0.7155, 0.7482, 0.3615], ["Sr", 0.4137, 0.295, 0.5927], ["La", 0.6677, 0.3975, 0.4406], ["O", 0.6745, 0.4891, 0.275], ["O", 0.6648, 0.2204, 0.0116], ["O", 0.2091, 0.9068, 0.4012], ["La", 0.9926, 0.4063, 0.0087], ["O", 0.2559, 0.6483, 0.9209], ["La", 0.6128, 0.8587, 0.8154], ["La", 0.3135, 0.9981, 0.5713], ["O", 0.7002, 0.9746, 0.0925], ["O", 0.2219, 0.351, 0.6581], ["O", 0.2339, 0.588, 0.643], ["O", 0.8358, 0.3261, 0.3416], ["La", 0.1064, 0.2388, 0.7558], ["O", 0.722, 0.0071, 0.7791], ["O", 0.3964, 0.7479, 0.4253], ["La", 0.5492, 0.1151, 0.3809], ["O", 0.9562, 0.0254, 0.9136], ["La", 0.8673, 0.6865, 0.7424], ["La", 0.2825, 0.4926, 0.7956], ["La", 0.0454, 0.1135, 0.0708], ["O", 0.2254, 0.8059, 0.1509], ["O", 0.1964, 0.1445, 0.9521], ["O", 0.4712, 0.9498, 0.9537], ["Sr", 0.2497, 0.1962, 0.3207], ["La", 0.1049, 0.7644, 0.5036], ["O", 0.4876, 0.7041, 0.8462], ["La", 0.5675, 0.3302, 0.8872], ["O", 0.4837, 0.9784, 0.2464], ["O", 0.7036, 0.2397, 0.7659], ["La", 0.0794, 0.9138, 0.7851], ["O", 0.4593, 0.4225, 0.7625], ["O", 0.9367, 0.2959, 0.8428], ["La", 0.7532, 0.3218, 0.1629], ["O", 0.4689, 0.4175, 0.4322], ["O", 0.9615, 0.5243, 0.6966], ["O", 0.7767, 0.7333, 0.1278], ["La", 0.1032, 0.7224, 0.0186], ["O", 0.1673, 0.3801, 0.8945], ["O", 0.4649, 0.6358, 0.6051], ["O", 0.2411, 0.8753, 0.8733], ["O", 0.0409, 0.5775, 0.1297], ["La", 0.9673, 0.2313, 0.4041], ["O", 0.3217, 0.5064, 0.268], ["La", 0.1394, 0.4856, 0.2603], ["O", 0.0676, 0.1018, 0.2734], ["O", 0.4565, 0.897, 0.6837], ["O", 0.5078, 0.7451, 0.1371], ["O", 0.9682, 0.8033, 0.3817], ["La", 0.2849, 0.2982, 0.0262], ["Sr", 0.5621, 0.7865, 0.519], ["O", 0.9798, 0.2836, 0.592], ["La", 0.83, 0.3773, 0.7087], ["O", 0.3679, 0.1362, 0.4538], ["La", 0.3335, 0.7486, 0.7263], ["La", 0.8476, 0.8723, 0.0026], ["O", 0.115, 0.343, 0.3901], ["La", 0.8238, 0.623, 0.255], ["O", 0.7379, 0.7429, 0.8938], ["La", 0.5316, 0.1016, 0.0847], ["La", 0.6417, 0.8516, 0.2221], ["O", 0.0085, 0.901, 0.0984], ["O", 0.6107, 0.235, 0.5254], ["La", 0.3581, 0.8307, 0.2804], ["O", 0.9056, 0.2361, 0.0631], ["O", 0.9648, 0.8135, 0.6393], ["O", 0.6998, 0.4879, 0.8438], ["O", 0.9851, 0.7668, 0.8792], ["O", 0.728, 0.4844, 0.5969], ["La", 0.3879, 0.7804, 0.0009], ["O", 0.4329, 0.1291, 0.6891], ["O", 0.3744, 0.2426, 0.1759], ["O", 0.7, 0.7514, 0.6576], ["La", 0.097, 0.456, 0.5707], ["La", 0.8095, 0.1494, 0.893], ["La", 0.483, 0.4089, 0.2286], ["O", 0.6002, 0.2391, 0.2543], ["Sr", 0.8134, 0.8517, 0.5108], ["O", 0.1378, 0.5838, 0.4325], ["O", 0.2114, 0.8461, 0.6357], ["La", 0.3492, 0.0466, 0.8474]]}, "run_times": ["r²SCAN and HSE06 on the channel's crystal in our DFT code (4 atoms): 11 s on 16 vCPUs (Intel Xeon).", "melt, quench and vibrations of the glass with PET-MAD, 6 runs (93 atoms): 1,514 to 1,642 s each on 4 vCPUs (AMD EPYC).", "r²SCAN relaxation of the glass in our DFT code, 6 runs (93 atoms): 165 to 1,077 s each on 16 vCPUs (AMD EPYC, Intel Xeon).", "levels of the glass in our DFT code, once with HSE06 and twice with dielectric-dependent PBE0, 6 runs (93 atoms): 235 to 712 s each on 16 vCPUs (AMD EPYC, Intel Xeon).", "melt and quench of the insulator on the channel with PET-MAD, 10 runs (275 atoms): 973 to 1,968 s each on 16 vCPUs (AMD EPYC).", "r²SCAN relaxation of the stack in our DFT code, 10 runs (365 atoms): 552 to 1,121 s each on 16 vCPUs (AMD EPYC, Intel Xeon)."]}